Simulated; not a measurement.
{"material": "amorphous Si₈₄Zr₁₆ oxynitride with 57% N", "nominal_atomic_percent": {"N": 34.7, "O": 26.18, "Si": 32.86, "Zr": 6.26}, "how_its_cells_were_made": "The learned potential PET-MAD-S 1.6 cooled 6 melts of about 99 atoms (starting temperature 3500 to 4300 K) at 76 to 94 K/ps, with its pressure corrected to DFT's, to 45% of their starting temperature, and then to 300 K in a few ps. VASP, in r²SCAN+rVV10 without spin, then relaxed each glass's atoms and volume at 0 K. Springs kept the hot anions from pairing. So fast a quench leaves more disorder than a real glass has, and the composition may really crystallise or unmix.", "cell": "Number 4 of 6. One cell's values scatter about the glass's.", "atoms_in_the_cell": {"N": 34, "O": 25, "Si": 32, "Zr": 6}, "structure": {"method": "A learned potential's quench, last relaxed in r²SCAN+rVV10 by our DFT code.", "cubic_cell_side_angstrom": 10.747, "positions_angstrom": {"N": [[1.44, 5.49, 2.16], [7.09, 3.22, 9.86], [3.18, 7.32, 3.22], [2.59, 3.27, 1.0], [1.21, 0.86, 0.39], [0.28, 3.22, 5.74], [8.69, 1.73, 7.87], [0.35, 5.22, 7.55], [9.03, 0.96, 10.64], [7.79, 0.79, 5.58], [8.15, 3.46, 1.36], [9.62, 5.75, 2.36], [2.92, 3.39, 6.28], [6.07, 0.75, 10.71], [9.52, 1.75, 3.81], [10.19, 10.48, 2.22], [4.69, 7.22, 9.92], [9.49, 3.61, 9.48], [7.07, 5.95, 0.64], [5.3, 4.12, 5.58], [7.03, 8.63, 10.52], [10.73, 10.45, 9.19], [1.06, 2.6, 8.33], [7.41, 2.93, 4.04], [2.08, 0.86, 6.69], [5.06, 9.72, 8.96], [2.72, 9.0, 5.32], [0.48, 7.57, 9.25], [5.55, 8.74, 5.33], [0.91, 6.3, 4.74], [1.04, 4.93, 10.02], [7.67, 4.01, 7.07], [3.85, 1.52, 8.86], [7.89, 10.17, 8.32]], "O": [[3.48, 8.99, 0.71], [3.36, 6.22, 5.71], [4.45, 0.48, 5.27], [9.41, 4.79, 5.01], [7.18, 0.32, 2.83], [2.46, 9.41, 9.1], [0.19, 3.22, 1.44], [8.38, 8.06, 2.25], [6.81, 6.29, 5.85], [3.93, 5.54, 1.34], [5.47, 7.8, 1.78], [4.3, 4.45, 9.85], [4.23, 9.76, 3.14], [0.28, 7.99, 2.71], [5.48, 3.64, 1.33], [6.02, 1.17, 7.74], [6.74, 7.89, 7.79], [3.62, 4.59, 3.73], [1.4, 1.51, 3.04], [5.37, 5.5, 7.85], [9.88, 9.11, 0.37], [0.45, 10.53, 4.8], [0.74, 9.21, 7.02], [7.16, 5.62, 3.19], [2.81, 6.19, 8.39]], "Si": [[0.27, 6.39, 3.05], [8.09, 6.42, 2.08], [9.19, 0.39, 8.94], [3.87, 8.81, 9.84], [6.06, 7.34, 0.3], [4.03, 4.07, 0.63], [1.49, 2.52, 6.67], [8.09, 3.32, 8.51], [0.24, 3.98, 8.82], [1.49, 2.06, 1.52], [4.04, 8.48, 2.19], [1.54, 10.12, 5.95], [6.34, 4.94, 6.66], [7.83, 1.22, 3.95], [0.81, 9.01, 8.64], [1.19, 6.2, 8.78], [9.86, 8.83, 1.99], [5.24, 0.68, 9.27], [1.21, 4.45, 0.85], [6.88, 4.21, 0.48], [10.49, 10.7, 0.4], [3.03, 5.74, 2.65], [4.26, 5.85, 8.98], [8.67, 2.69, 10.7], [6.28, 7.73, 6.27], [6.69, 9.06, 8.94], [0.14, 5.0, 5.82], [7.47, 0.64, 7.17], [3.67, 4.63, 5.45], [4.3, 9.67, 4.79], [0.05, 0.66, 3.52], [2.46, 7.33, 4.85]], "Zr": [[9.22, 3.78, 3.04], [8.98, 2.74, 5.85], [1.94, 0.97, 9.14], [7.33, 10.45, 0.9], [5.95, 4.14, 3.56], [4.16, 1.74, 6.73]]}}, "density": {"method": "The volume that VASP's r²SCAN+rVV10 gave after the learned potential's quench.", "known_error": "It was 4% from the measured density (root mean square) in 45 oxide glasses and dense films.", "g_per_cm3": 3.11}, "thermal_conductivity": {"method": "Calculated by the harmonic theory of Allen and Feldman, in r²SCAN+rVV10 without spin, by our plane-wave PAW DFT code. That relaxed the cell's atoms again at its volume, to 0.003 eV/Å, and found its force constants by perturbation theory, at 500 eV and Γ. They were interpolated to 4×4×4 wavevectors, with the long-ranged forces of the Born charges. A mode's diffusivity sums its couplings to the others by the heat flux, and we gave that sum's delta function a Gaussian's standard deviation of 1.7 meV, which is four spacings of the lower half of the modes. The modes have Bose–Einstein statistics, and the structure is frozen at every temperature. Anharmonicity, the long free paths of sound waves, any electrons' heat and a film's interfaces are left out.", "known_error": "It usually reads low, and it failed its check on films. For about 55 bulk oxide glasses at room temperature, it gave a median 0.8 of the measured value, and 0.65 to 1.1 for eight in ten. About a quarter of those were measured as diffusivities, which we multiplied by our own heat capacities. For 19 oxide and nitride films the median was 0.8 too, but that range was 0.5 to 1.6, and it predicted the changes between one laboratory's films no better than assuming none. In–Zn and In–Ga–Zn oxides read 0.45 to 0.75, and no oxide of Hf or Zr could be checked. Other temperatures are nearly unchecked, and the cold values can be much lower still, as Si₃N₄'s was at 100 K.", "at_300_k_w_per_m_k": 0.924, "along_x_y_and_z_at_300_k_w_per_m_k": [0.83, 0.918, 1.02], "by_temperature_w_per_m_k": {"100 K": 0.395, "150 K": 0.587, "200 K": 0.732, "250 K": 0.84, "300 K": 0.924, "400 K": 1.04, "500 K": 1.11, "600 K": 1.16}}, "dielectric_response": {"method": "Perturbation theory in r²SCAN+rVV10 by our DFT code, on a shifted 2×2×2 mesh, with the ions' part from the harmonic modes at Γ. One soft mode can dominate that part in a cell.", "known_error": "These weren't themselves checked against measurements. In 356 oxide cells both constants were a median 2% above those of a method in VASP, whose static constant erred by about 25% against measured oxides. That one was 1.6 to 1.8 times too high for five of nine films with much La or Zr, and only 0.4 to 0.6 of the four highest measured constants, those of Nb₂O₅, SrTa₂O₆, LaLuO₃ and a bismuth borate.", "electronic_dielectric_constant": 3.58, "static_dielectric_constant": 8.01, "mean_born_charges_e": {"N": -2.36, "O": -1.99, "Si": 3.28, "Zr": 4.14}}, "run_times": ["r²SCAN+rVV10 relaxation, perturbation theory with a field and Allen–Feldman sums in our DFT code (97 atoms): 420 s on 16 vCPUs (AMD EPYC)."]}